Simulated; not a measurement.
{"formula": "RbOsO3", "space_group": "P6_3/mmc", "property": "effective masses", "method": {"name": "r²SCAN without spin–orbit coupling or phonons, as the bare bands' conductivity masses, averaged over each edge's carriers at 300 K", "program": "The DFT code and BoltzTraP2 26.3.1", "known_error": "We have no test on magnets, whose masses depend strongly on the functional."}, "notes": ["A carrier's mass is the harmonic mean over directions.", "The distance to the next band is the least at one k-point, among the states within 0.1 eV of the edge.", "The masses are averaged over magnetic domains.", "Spin–orbit coupling on its heavy atoms can change the masses markedly.", "The moments are held in their order, which a real crystal may have lost at 300 K. Another order, even of nearly the same energy, can halve or double a heavy mass.", "The remaining notes are on the crystal's structure and ground state.", "With spin–orbit coupling a gap in r²SCAN is usually too narrow, so it needn't be nearer the real one than the gap without.", "The magnetic orders were compared without spin–orbit coupling, which is strong on Os, and can change which is lowest.", "r²SCAN can choose the wrong magnetic order, or give one to a crystal that really has none."], "caution": "Some of these results are doubtful; see the notes after them.", "structure": {"cell": {"a": 6.118, "c": 5.154}, "sites": [["Rb", "2c", "1/3", "2/3", 0.25], ["Os", "2a", 0, 0, 0], ["O", "6h", 0.8596, 0.7192, 0.25]], "relaxed_in": "r²SCAN", "starting_structure": "a calculated one from the Alexandria database"}, "values": {"electron_mass_mₑ": 0.82, "electron_masses_by_direction_mₑ": {"in the ab plane": 12, "along c": 0.29}, "electron_density_of_states_mass_mₑ": 4.3, "effective_density_of_conduction_states_at_300_K_per_cm3": 2.2e+20, "distance_to_the_next_conduction_band_of_its_spin_eV": 0.0, "hole_mass_mₑ": 1.5, "hole_masses_by_direction_mₑ": {"in the ab plane": 12, "along c": 0.53}, "hole_density_of_states_mass_mₑ": 6.0, "effective_density_of_valence_states_at_300_K_per_cm3": 3.6e+20, "distance_to_the_next_valence_band_of_its_spin_eV": 0.0}, "ground_state": {"method": "r²SCAN", "program": "dft", "energy_above_hull_meV_per_atom": 28, "magnetic_order": "antiferromagnetic"}, "notes_on_the_results": {"notes": ["Two bands of one spin meet at the conduction bottom, to within 5 meV.", "Two bands of one spin meet at the valence top, to within 5 meV.", "The gap of these bands, 0.96 eV, is well under HSE06's, 2.11, so a light band's mass is probably too light.", "The magnetic cell is twice as large as the crystal's primitive cell. That folds the bands, so the next band can be the same one, brought from another wavevector.", "The remaining notes are on the crystal's structure and ground state.", "Without a U, the gap in r²SCAN of a compound with moments on an open d shell can be several times too narrow."]}, "run_times": {"this_property": ["r²SCAN single point with band energies, 7 runs (20 atoms, 120 k-points, spin-polarised): from 13 s (bands at 2 k-points) to 49 s (bands at 250 k-points) on 16 vCPUs (Intel Xeon), summing to 4.0 min.", "BoltzTraP2, band interpolation and Boltzmann transport (20 atoms, 24 bands, 639 irreducible k-points): 18 s on 4 vCPUs (Intel Xeon).", "Together these used 65 vCPU-minutes."]}}